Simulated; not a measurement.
{"formula": "YZnSn2", "space_group": "P4/nmm", "property": "dilute substitutional solute", "of": {"solute": "Cu"}, "method": {"name": "r²SCAN supercell, relaxed in a fixed cell and corrected for its strain", "program": "dft", "known_error": "In pure non-magnetic metals, plain r²SCAN missed 22 measured heats of solution by 0.13 eV on average and up to 0.5, 32 changes of volume by 0.6 Å³ and up to 3.8, with transition metals' the worst, and 18 bindings with a vacancy by 0.07 eV and up to 0.2, and all three heats at saturation were 0.3 to 0.7 eV too high; no compound was checked."}, "notes": ["One atom of Cu took the place of one of Zn or Sn or Y in a supercell of 48 atoms that repeats every 9.7 Å, and the atoms were relaxed in the fixed cell. Each of four unlike sites was calculated.", "An element's sites are numbered in the order in which the structure lists them.", "The values leave out spin–orbit coupling.", "The remaining notes are on the crystal's structure and ground state.", "r²SCAN puts grey tin, the reference for Sn, about 0.1 eV per atom too far below white tin, the metal (against the real difference in Mehl et al., arXiv:2010.07168). So a metal's formation energy can be about 0.1 eV too high for each Sn atom, as our fit to measured intermetallics also finds, with a wide scatter. That changes its energy above the hull only where elemental Sn is a competing phase."], "caution": "Some of these results are doubtful; see the notes after them.", "values": {"replaces": "Zn", "heat_of_solution_from_its_element_eV": -0.11, "chemical_potential_of_the_replaced_atom_for_that_heat_from_its_element_eV": -0.14, "heat_of_solution_at_saturation_eV": 0.01, "change_of_volume_Å3_per_solute_atom": -2.4}, "structure": {"origin_choice": 2, "cell": {"a": 4.334, "c": 9.9}, "sites": [["Y", "2c", 0.25, 0.25, 0.2497], ["Zn", "2a", 0.75, 0.25, 0], ["Sn", "2b", 0.75, 0.25, 0.5], ["Sn", "2c", 0.25, 0.25, 0.8224]], "relaxed_in": "r²SCAN", "starting_structure": "a calculated one from the Materials Project"}, "ground_state": {"method": "r²SCAN", "program": "dft", "energy_above_hull_meV_per_atom": 32, "magnetic_order": "none"}, "notes_on_the_results": {"notes": ["Its heat of solution on Zn is −0.11 eV, counted from fcc Cu (space group Fm-3m), so dissolving it gives off heat. By these energies the host lies above a mixture of other phases, and so can't grow in equilibrium. The conditions that those would set stand in for its growth, and of them the one that favours the solute most is taken, with a chemical potential, counted from the element at 0 K, of −0.14 eV for Zn, in equilibrium with elemental Sn, solid YZnSn from the Materials Project and solid Y₂Sn₅ (structure by analogy). The heat would be 0.70 eV on Sn2, 0.99 eV on Sn1 and 1.44 eV on Y, in the growth that favours each. So those differences needn't be site preferences. The Cu prefers the site of Zn to that of Sn2 by 0.81 eV where the host is grown poorest in Zn or Sn, and the site of Zn to that of Sn2 by 0.76 eV where it is poorest in Y. At saturation the heat on Zn is 0.01 eV, with chemical potentials, counted from the elements at 0 K, of −0.12 eV for Cu and −0.13 eV for Zn, in equilibrium with solid YZnSn from the Materials Project and solid YCuSn from our own calculations. That heat depends on how stable solid YCuSn really is, for which only a predicted structure was used. With little or no cost even then, it may dissolve far beyond the dilute limit, or form a compound that isn't listed. The host lies 32 meV per atom above its competing phases of other formulas, and is taken as level with them for the chemical potentials, which is a convention: setting them by the host and some of those phases could move a heat by many times that much.", "With the Cu on Zn, relaxing moves the nearest atoms: 4 Sn by between 0.21 Å inwards and 0.20 Å outwards; 4 Zn by between 0.14 Å inwards and 0.18 Å outwards; 4 Y by 0.03 Å inwards on average. The Cu ends 0.28 Å off the site, and as nearest neighbours has 4 Sn at 2.70 to 2.75 Å, 4 Zn at 2.73 to 3.46 Å and 4 Y at 3.19 to 3.48 Å. By the cell's stress and the host's bulk modulus, each atom of Cu would shrink the crystal by 2.4 Å³, or 10% of a mean atom's volume. The solute is set against the supercell relaxed without it, which lies 0.02 eV above the undistorted crystal. The Cu has next to no moment.", "On Sn2 the Cu would change the volume by −6.9 Å³, and has 4 Zn at 2.56 Å and 4 Y at 3.11 to 3.15 Å. On Sn1 it would change the volume by −9.6 Å³, and has 6 Sn at 2.84 to 3.29 Å and 4 Y at 3.21 to 3.53 Å.", "With the Cu on Y, a check fails. Of the 30 atoms over 5.4 Å away, it moves 1 by more than the 0.5 Å that is allowed. The largest such move is Sn's 0.53 Å, so the supercell may be too small for it, or the crystal unstable. That bears only on a much dearer site's figure.", "No site between the atoms was calculated. Each cell was relaxed again after the Cu had been pushed 0.3 Å off its place, so that no symmetry could hold it. That gained no more than 0.02 eV. A lower form may still have been missed. Zero-point motion and the entropy of vibrations are left out."]}, "run_times": {"this_property": ["Choice of a supercell: 2 s on 16 vCPUs (AMD EPYC).", "r²SCAN single point, 15 runs: from 23 s (8 atoms, 864 k-points) to 5.3 min (48 atoms, 144 k-points) on 16 vCPUs, summing to 35 min.", "r²SCAN relaxation in a fixed cell, 12 runs (48 atoms, 18 k-points): from 54 s (5 steps) to 3.6 min (18 steps) on 16 vCPUs (AMD EPYC), summing to 20 min.", "Together these used 15 vCPU-hours.", "Its runs, timed or not, include those on the perfect crystal, but not any shared ones behind its elements' energies and its competing phases."]}}